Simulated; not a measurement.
{"formula": "Bi7Ta3O18", "space_group": "P1", "property": "surface energy and band edges", "of": {"face": "(1 0 -1)", "terminations": ["O (out of 5 O), with Bi (out of 3 Bi) at 0.79 Å, 2 Bi (out of 3 Bi) at 0.96 Å, BiO (out of Bi3O) at 1.37 Å, O at 1.77 Å, half a plane of O at 2.14 Å and 2 O at 2.34 Å beneath it as cut", "half a plane of O, with 2 Bi (out of Bi3O) at 0.77 Å, Bi at 0.94 Å, Bi (out of 3 Bi) at 1.07 Å, 2 Bi (out of 3 Bi) at 1.42 Å, O at 1.53 Å, O at 1.88 Å, O at 2.00 Å, 4 O (out of 5 O) at 2.14 Å and 2 O at 2.44 Å beneath it as cut"]}, "method": {"name": "r²SCAN on a slab", "program": "dft"}, "notes": ["The cut isn't flat, but goes round some atoms.", "The cut breaks 14.6 Bi–O (2.25 to 2.67 Å) bonds per nm², besides 8.5 Bi–O (2.69 to 2.95 Å) contacts, for the two new faces together.", "The slab's two sides differ, so its energy and stress are their means, and any pair of numbers is in the order of the terminations.", "The slab is bare and stoichiometric. A learned potential (PET-OMat) chose its cut.", "The values leave out spin–orbit coupling.", "The remaining notes are on the crystal's structure and ground state.", "With spin–orbit coupling a gap in r²SCAN is usually too narrow, so it needn't be nearer the real one than the gap without."], "caution": "Some of these results are doubtful; see the notes after them.", "structure": {"cell": {"a": 6.655, "b": 7.613, "c": 16.687, "alpha": 103.15, "beta": 94.23, "gamma": 90.06}, "sites": [["Bi", "1a", 0, 0, 0], ["Bi", "1a", 0.0025, 0.4811, 0.9764], ["Bi", "1a", 0.132, 0.0336, 0.5845], ["Bi", "1a", 0.1297, 0.5413, 0.6197], ["Bi", "1a", 0.2998, 0.9045, 0.7992], ["Bi", "1a", 0.3573, 0.3889, 0.7959], ["Bi", "1a", 0.4681, 0.7556, 0.016], ["Bi", "1a", 0.4751, 0.2534, 0.0173], ["Bi", "1a", 0.6162, 0.8046, 0.616], ["Bi", "1a", 0.6292, 0.2927, 0.5884], ["Bi", "1a", 0.669, 0.0984, 0.2009], ["Bi", "1a", 0.7206, 0.5939, 0.1897], ["Bi", "1a", 0.9013, 0.7033, 0.4116], ["Bi", "1a", 0.9587, 0.2159, 0.4048], ["Ta", "1a", 0.1915, 0.8427, 0.188], ["Ta", "1a", 0.1952, 0.341, 0.1902], ["Ta", "1a", 0.418, 0.4611, 0.4167], ["Ta", "1a", 0.4237, 0.9566, 0.4119], ["Ta", "1a", 0.828, 0.6462, 0.7936], ["Ta", "1a", 0.8334, 0.1417, 0.7908], ["O", "1a", 0.1228, 0.579, 0.7598], ["O", "1a", 0.1276, 0.1781, 0.7781], ["O", "1a", 0.1179, 0.505, 0.434], ["O", "1a", 0.1239, 0.9272, 0.4443], ["O", "1a", 0.1348, 0.5978, 0.2007], ["O", "1a", 0.1625, 0.3143, 0.0606], ["O", "1a", 0.1655, 0.739, 0.0616], ["O", "1a", 0.2421, 0.0777, 0.1605], ["O", "1a", 0.2882, 0.8222, 0.6656], ["O", "1a", 0.303, 0.9275, 0.2993], ["O", "1a", 0.3086, 0.9812, 0.9652], ["O", "1a", 0.3179, 0.3677, 0.2978], ["O", "1a", 0.316, 0.4717, 0.9347], ["O", "1a", 0.333, 0.3243, 0.6473], ["O", "1a", 0.3575, 0.2192, 0.4375], ["O", "1a", 0.4568, 0.9779, 0.5372], ["O", "1a", 0.4601, 0.563, 0.5369], ["O", "1a", 0.4711, 0.6983, 0.3952], ["O", "1a", 0.4912, 0.3664, 0.156], ["O", "1a", 0.4913, 0.7872, 0.1577], ["O", "1a", 0.5472, 0.1005, 0.8026], ["O", "1a", 0.553, 0.7032, 0.8035], ["O", "1a", 0.6449, 0.0378, 0.0725], ["O", "1a", 0.6947, 0.0068, 0.4012], ["O", "1a", 0.6992, 0.4034, 0.4058], ["O", "1a", 0.7378, 0.5294, 0.0644], ["O", "1a", 0.7766, 0.5397, 0.6687], ["O", "1a", 0.7744, 0.1382, 0.6723], ["O", "1a", 0.798, 0.41, 0.8208], ["O", "1a", 0.8812, 0.7813, 0.5385], ["O", "1a", 0.8872, 0.8817, 0.764], ["O", "1a", 0.9038, 0.1604, 0.912], ["O", "1a", 0.9113, 0.8939, 0.197], ["O", "1a", 0.9153, 0.2987, 0.2016], ["O", "1a", 0.9311, 0.7474, 0.9066], ["O", "1a", 0.9693, 0.2572, 0.533]], "relaxed_in": "r²SCAN", "starting_structure": "a measured one from the Crystallography Open Database", "slab": {"atoms": 168, "thickness_A": 18.9, "surface_cell": {"a": 7.61, "b": 17.5, "gamma": 102.5}}}, "values": {"mean_surface_energy_J_per_m2": null, "ionisation_energy_eV": null, "electron_affinity_eV": null}, "ground_state": {"method": "r²SCAN", "program": "dft", "energy_above_hull_meV_per_atom": 3, "magnetic_order": "none"}, "notes_on_the_results": {"notes": ["As cut, the slab has an electric field inside, from a polar cut or from charge that passes between its sides, and it wasn't relaxed. Another termination of this face needn't have one. Such a field tilts a slab's levels, and makes its energy depend on its thickness. So its figures are unreliable, and none is given as a value.", "The remaining notes are on the crystal's structure and ground state.", "The ground state's band edges weren't searched for again with spin–orbit coupling, so its gap with that may be too wide.", "Without spin–orbit coupling, a wide gap in r²SCAN of an oxide of Bi is typically within about 10% of the measured edge of absorption."], "on_the_method": {"known_error": "None applies, since it gives no value."}}, "run_times": {"this_property": ["The learned potential PET-OMat, first guess at the structure, which DFT may not use (56 atoms): 16 s on 4 vCPUs (Intel Xeon).", "The learned potential PET-OMat, screening and relaxations of candidate slabs, 6 runs: from 3.8 min (at most 128 atoms, 1 face) to 25 min (at most 128 atoms, 9 faces) on 16 vCPUs, summing to 53 min.", "r²SCAN single point, 32 runs: from 24 s (56 atoms, 32 k-points) to 23 min (168 atoms, 32 k-points, cell with vacuum) on 16 vCPUs, summing to 4.4 h.", "r²SCAN single point, 2 runs (56 atoms, 24 k-points): 2.2 to 3.5 min each on 4 vCPUs (Intel Xeon).", "r²SCAN relaxation in a fixed cell, 2 runs (3 k-points, cell with vacuum): 4.0 min (112 atoms, 10 steps) and 9.8 min (168 atoms, 20 steps) on 16 vCPUs (Intel Xeon).", "r²SCAN single point with band energies, 3 runs: from 19 s (56 atoms, 9 k-points, bands at 1 k-point) to 6.6 min (168 atoms, 8 k-points, bands at 17 k-points, cell with vacuum) on 16 vCPUs, summing to 7.4 min.", "HSE06 single point with band energies (56 atoms, 9 k-points, bands at 3 k-points): 2.2 min on 32 vCPUs (Intel Xeon).", "Together these used 92 vCPU-hours.", "These runs were for 11 cuts of its faces together."]}}